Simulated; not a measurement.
{"formula": "LiCrSnS4", "space_group": "Imma", "property": "refractive index and optical absorption", "method": {"name": "r²SCAN by independent particles, moved to HSE06's gap, without excitons, local fields, phonons or spin–orbit coupling", "program": "dft", "known_error": "We have no test on magnets, and in our tests on 54 other crystals with direct gaps over 1.2 eV, it missed the refractive index measured below the gap by 3% on average."}, "notes": ["In a magnet one shift for all transitions is crude, and those within an ion's own shell, which colour many such crystals, are missing.", "HSE06 can open a false gap in a magnetic chalcogenide, pnictide or intermetallic compound of V, Cr, Fe, Co or Ni that is really a metal, or make a real gap far too wide: in one of our tests three times the measured one.", "The onsets share the error of HSE06's gap. In our tests on 44 magnetic insulators of 3d metals, HSE06 missed the measured gap, mostly an edge of absorption, by 0.7 eV on average, and was usually too wide.", "The remaining notes are on the crystal's structure and ground state.", "r²SCAN can choose the wrong magnetic order, or give one to a crystal that really has none."], "caution": "Some of these results are doubtful; see the notes after them.", "structure": {"cell": {"a": 7.212, "b": 7.449, "c": 10.303}, "sites": [["Li", "4e", 0, 0.25, 0.6358], ["Cr", "4c", 0.25, 0.25, 0.25], ["Sn", "4a", 0, 0, 0], ["S", "8h", 0, 0.0297, 0.2458], ["S", "8i", 0.2453, 0.25, 0.0141]], "relaxed_in": "r²SCAN", "starting_structure": "a calculated one, made by putting other elements into a structure from the Materials Project or the Crystallography Open Database and relaxing it with the learned potential PET-OMat"}, "values": {"refractive_index_at_long_wavelengths": 2.65, "electronic_permittivity": 7.01, "refractive_index_at_589_nm": 2.97, "refractive_index_at_589_nm_by_polarisation": {"along a": 3.0, "along b": 2.91, "along c": 2.99}, "birefringence_at_long_wavelengths": 0.058, "birefringence_at_589_nm": 0.09, "abbe_number": null, "onset_of_direct_absorption_at_1_per_μm_eV": 2.18, "onset_above_band_gap_eV": 0.4, "onset_of_direct_absorption_at_10_per_μm_eV": 2.86, "direct_absorption_at_589_nm_per_μm": 0.71, "efficiency_of_an_ideal_solar_cell_0.5_μm_thick_by_direct_absorption_percent": 16.9}, "ground_state": {"method": "r²SCAN", "program": "dft", "energy_above_hull_meV_per_atom": 0, "magnetic_order": "antiferromagnetic"}, "notes_on_the_results": {"notes": ["Every transition is moved up by 0.46 eV, which makes the least direct gap 1.79 eV, as in HSE06. That is also its band gap.", "The transition across r²SCAN's least direct gap is forbidden or nearly so: its Kane energy 2|p|²/m is under 0.01 eV. The first transition at that point whose mean Kane energy is 1 eV or more lies 0.43 eV higher.", "Direct absorption that is under 1 per μm, but can still matter in a thick piece, begins at the least direct gap of 1.79 eV.", "Some polarisation reaches 1 per μm at 1.99 eV, and at 2.22 eV all of them do, a spread of 0.23 eV. By axis, it is first reached at 1.99 eV along a, 2.22 eV along b and 2.22 eV along c.", "Up to 9 eV, the mean ε₂, smoothed by 0.1 eV, has peaks of 8.0 at 4.6 eV and 9.1 at 6.7 eV.", "Light of 589 nm lies above the direct gap, so the index there is the real part of a complex one, which we haven't tested and which can change fast with the wavelength. The mean index rises by 0.2491 from 656 to 486 nm, for an Abbe number of 7.9, which doesn't count, since the crystal absorbs at or near those wavelengths.", "Sunlight (AM1.5G) offers 20.0 mA/cm² above the band gap of 1.79 eV, of which a film 500 nm thick on a mirror, with no reflection at its front, absorbs 12.5. With only the radiative loss of a perfect absorber with that gap, a film's efficiency would be 16.9%.", "The remaining notes are on the crystal's structure and ground state.", "Without a U, the gap in r²SCAN of a compound with moments on an open d shell can be several times too narrow."]}, "run_times": {"this_property": ["HSE06 single point with band energies (28 atoms, 18 k-points, bands at 6 k-points, spin-polarised): 1.9 min on 16 vCPUs (Intel Xeon).", "PBEsol+U single point (28 atoms, 4 k-points, spin-polarised): 13 s on 4 vCPUs (Intel Xeon).", "HSE06 single point (28 atoms, 18 k-points, spin-polarised): 80 s on 16 vCPUs (Intel Xeon).", "r²SCAN single point with independent-particle optics (28 atoms, 72 k-points, 36-point k-mesh for the optics, 237 bands, k·p interpolation between the k-points, spin-polarised): 4.1 min on 16 vCPUs (Intel Xeon).", "r²SCAN single point with independent-particle optics (28 atoms, 72 k-points, 1 k-point for the optics, 59 empty bands, spin-polarised): 1.7 min on 16 vCPUs (Intel Xeon).", "Together these used 2.4 vCPU-hours."]}}